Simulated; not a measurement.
{"material": "HfGe on 4H-SiC(000-1)", "family": "contacts to silicon carbide", "design": {"semiconductor": "4H-SiC", "face": "(000-1)", "contact": "HfGe"}, "name": "HfGe on 4H-SiC(000-1)", "semiconductor": "4H-SiC", "semiconductor_face": "(000-1)", "contact": "HfGe", "contact_structure": "FeB type", "contact_space_group": "Pnma", "spin": "none, so any magnetic order is left out", "terminating_element": null, "segregated_element": null, "method": "Periodic cells of alternating semiconductor and contact, each with two interfaces and its own orientation of the contact, which takes the strain. The learned potential PET-MAD chose each cell's endings and arrangement. Our DFT code then relaxed all but the semiconductor's middle in r²SCAN (PAW, 480 eV). A barrier joins r²SCAN's Fermi level to the bulk's HSE06 band edges through the electrostatic potential in that middle, with spin–orbit coupling in the valence edge. It is the named face's, and the interface energy is the mean of that face's and the opposite one's. The interface energy is against the bulk semiconductor and the strained contact, whose strain energy is the learned potential's, at the chemical potentials given, and against the pure element for any added atoms. A relaxation has settled once its forces are under 0.12 eV/Å and the next step promises under 0.03 eV, or once they are under 0.35 eV/Å and two steps have gained under 0.03 eV.", "check_against_measurements": {"summary": "This method failed its comparison with measurements on such contacts. Against 8 published barriers of cleanly laid or reacted contacts on bare 6H-SiC, it was 0.39 eV off (root mean square), and 0.18 eV too high on average. Seven more, on oxygen-covered 3C-SiC, were 0.71 eV too low. Over all 15, the difference between two contacts was 0.51 eV off, which is worse than the 0.41 eV of predicting none, and had the right sign in only 12 of 23 pairs that differ by 0.2 eV or more. Most compounds, and interface energies, are unchecked. The calculated gaps are 0.11 to 0.14 eV under the measured ones in Hara's thesis (Kyoto University). So these values are this method's, and aren't known to be a real contact's.", "properties": {}}, "notes": ["on this polar face the barrier is rough, as the potential's slope in the semiconductor's middle is followed in a straight line to the face", "every interface is clean and at 0 K; the search lets the outer 3 to 4 Å of each crystal mix, which for a reactive metal can take up most or all of the contact, as that may be only 11 Å thick", "the search is short and can miss the lowest arrangement, and the barriers have no image lowering or band bending", "the k-mesh is shifted to leave out the zone's centre, so states at a band's very edge aren't sampled; a negative barrier means that the Fermi level lies in the band, and its size is rough", "VASP supplied the band edges' small steps from the k-mesh to the true extrema, and the spin–orbit shift", "the search could add or remove outer atoms, so the element that meets the contact needn't be the one that usually ends this face"], "electron_barrier_eV": 1.12, "hole_barrier_eV": 2.01, "hse06_band_gap_eV": 3.14, "interface_energy_J_per_m2": 1.78, "values_are": "means over the cells", "cells_without_a_result": 0, "barrier_standard_error_eV": 0.19, "barrier_standard_error_is": "from the 0.27 eV by which such a contact's cells usually scatter", "chemical_potentials_against_the_elements_eV": {"Si": -0.36, "C": -0.36, "Hf": -0.69, "Ge": -0.69}, "cells": [{"contact_face": "(100)", "contact_strains_percent": [4.9, -0.1], "area_angstrom2": 65.5, "formula": "C72Ge24Hf32Si72", "electron_barrier_eV": 0.99, "hole_barrier_eV": 2.15, "interface_energy_J_per_m2": 1.59, "rough_electron_barrier_at_the_opposite_face_eV": 1.16, "k_mesh": [6, 2, 1], "largest_force_eV_per_angstrom": 0.111, "relaxation_settled": true, "thickest_mixed_layer_angstrom": 0.0, "contact_atoms": 56, "contact_atoms_over_3.6_angstrom_from_the_semiconductors": 40, "structure_from_the_learned_potential": {"lattice_angstrom": [[4.614, 2.664, 0.0], [-6.152, 10.655, 0.0], [1.633, 0.931, 38.723]], "species": ["Ge", "Ge", "Ge", "Ge", "Ge", "Ge", "Hf", "Hf", "Hf", "Hf", "Hf", "Hf", "Hf", "Hf", "Si", "Si", "Si", "Si", "Si", "Si", "Si", "Si", "C", "C", "C", "C", "C", "C", "C", "C", "Si", "Si", "Si", "Si", "Si", "Si", "Si", "Si", "C", "C", "C", "C", "C", "C", "C", "C", "Si", "Si", "Si", "Si", "Si", "Si", "Si", "Si", "C", "C", "C", "C", "C", "C", "C", "C", "Si", "Si", "Si", "Si", "Si", "Si", "Si", "Si", "C", "C", "C", "C", "C", "C", "C", "C", "Si", "Si", "Si", "Si", "Si", "Si", "Si", "Si", "C", "C", "C", "C", "C", "C", "C", "C", "Si", "Si", "Si", "Si", "Si", "Si", "Si", "Si", "C", "C", "C", "C", "C", "C", "C", "C", "Si", "Si", "Si", "Si", "Si", "Si", "Si", "Si", "C", "C", "C", "C", "C", "C", "C", "C", "Si", "Si", "Si", "Si", "Si", "Si", "Si", "Si", "C", "C", "C", "C", "C", "C", "C", "C", "Si", "Si", "Si", "Si", "Si", "Si", "Si", "Si", "C", "C", "C", "C", "C", "C", "C", "C", "Hf", "Hf", "Hf", "Hf", "Hf", "Hf", "Ge", "Ge", "Ge", "Ge", "Ge", "Ge", "Hf", "Hf", "Hf", "Hf", "Hf", "Hf", "Ge", "Ge", "Ge", "Ge", "Ge", "Ge", "Hf", "Hf", "Hf", "Hf", "Hf", "Hf", "Ge", "Ge", "Ge", "Ge", "Ge", "Ge", "Hf", "Hf", "Hf", "Hf", "Hf", "Hf"], "cartesian_positions_angstrom": [[1.276, 4.292, -14.961], [-0.868, 7.676, -14.756], [-3.018, 11.4, -14.755], [-0.603, 10.309, -14.496], [-1.159, 4.992, -14.501], [0.665, 1.831, -14.501], [-3.066, 8.888, -13.069], [1.491, 6.267, -12.93], [3.091, 3.492, -12.929], [-0.025, 3.541, -12.481], [0.032, 8.872, -12.364], [-1.532, 11.576, -12.364], [-4.543, 11.434, -12.35], [-1.6, 6.334, -12.349], [3.024, 5.299, -10.442], [1.579, 2.685, -10.402], [0.039, 5.355, -10.401], [-4.545, 8.032, -10.361], [4.56, 2.696, -10.352], [1.536, 7.93, -10.35], [-1.587, 8.046, -10.326], [-3.055, 10.587, -10.326], [-0.013, 3.546, -9.863], [-1.538, 6.218, -9.806], [-4.612, 11.545, -9.806], [-1.529, 11.548, -9.785], [0.008, 8.888, -9.785], [3.058, 3.572, -9.723], [1.546, 6.192, -9.721], [-3.073, 8.882, -9.64], [-0.006, 3.55, -7.917], [-4.612, 11.547, -7.887], [-1.535, 6.218, -7.887], [-1.532, 11.548, -7.873], [0.005, 8.886, -7.873], [3.068, 3.559, -7.848], [1.539, 6.208, -7.846], [-3.073, 8.882, -7.793], [0.002, 1.784, -7.275], [-1.532, 4.44, -7.274], [-0.003, 7.107, -7.266], [-3.076, 12.429, -7.266], [1.522, 4.432, -7.258], [-4.621, 9.78, -7.247], [-3.07, 7.093, -7.246], [-1.524, 9.777, -7.244], [-3.076, 12.431, -5.353], [0.002, 1.782, -5.358], [-1.531, 9.773, -5.342], [-4.619, 9.776, -5.343], [-0.002, 7.105, -5.353], [-3.073, 7.097, -5.343], [1.531, 4.437, -5.352], [-1.533, 4.44, -5.358], [-1.539, 11.546, -4.722], [1.537, 0.894, -4.726], [0.001, 8.878, -4.722], [-3.076, 8.881, -4.729], [1.539, 6.217, -4.734], [-1.535, 6.213, -4.726], [3.076, 3.554, -4.734], [-0.002, 3.552, -4.726], [-1.538, 11.543, -2.832], [1.538, 0.888, -2.832], [0.0, 8.879, -2.832], [-3.076, 8.879, -2.832], [1.538, 6.215, -2.832], [-1.538, 6.215, -2.832], [3.076, 3.552, -2.832], [0.0, 3.552, -2.832], [0.0, 10.655, -2.209], [-3.076, 10.655, -2.209], [-3.076, 5.327, -2.209], [-1.538, 7.991, -2.209], [-1.538, 2.664, -2.209], [0.0, 5.327, -2.209], [0.0, 0.0, -2.209], [1.538, 2.664, -2.209], [0.0, 10.655, -0.315], [-3.076, 10.655, -0.315], [-3.076, 5.327, -0.315], [-1.538, 7.991, -0.315], [-1.538, 2.664, -0.315], [0.0, 5.327, -0.315], [0.0, 0.0, -0.315], [1.538, 2.664, -0.315], [-1.538, 11.543, 0.315], [1.538, 0.888, 0.315], [0.0, 8.879, 0.315], [-3.076, 8.879, 0.315], [1.538, 6.215, 0.315], [-1.538, 6.215, 0.315], [3.076, 3.552, 0.315], [0.0, 3.552, 0.315], [-1.538, 11.543, 2.203], [1.538, 0.888, 2.203], [0.0, 8.879, 2.203], [-3.076, 8.879, 2.203], [1.538, 6.215, 2.203], [-1.538, 6.215, 2.203], [3.076, 3.552, 2.203], [0.0, 3.552, 2.203], [-3.076, 12.431, 2.826], [0.0, 1.776, 2.826], [-1.538, 9.767, 2.826], [-4.614, 9.767, 2.826], [0.0, 7.103, 2.826], [-3.076, 7.103, 2.826], [1.538, 4.44, 2.826], [-1.538, 4.44, 2.826], [-3.083, 12.436, 4.716], [-0.0, 1.777, 4.723], [-1.538, 9.767, 4.709], [-4.615, 9.771, 4.715], [0.001, 7.094, 4.716], [-3.073, 7.1, 4.715], [1.54, 4.44, 4.726], [-1.536, 4.438, 4.723], [-1.548, 11.55, 5.335], [1.533, 0.891, 5.364], [0.002, 8.866, 5.335], [-3.074, 8.879, 5.338], [1.543, 6.214, 5.371], [-1.537, 6.208, 5.364], [3.078, 3.556, 5.37], [0.002, 3.552, 5.365], [-0.011, 8.849, 7.202], [-1.568, 11.545, 7.202], [-3.079, 8.876, 7.212], [0.016, 3.559, 7.248], [3.086, 3.556, 7.254], [1.549, 6.219, 7.255], [-1.534, 6.21, 7.25], [1.537, 0.891, 7.25], [-0.033, 10.634, 7.752], [-1.544, 7.982, 7.854], [-3.085, 10.651, 7.855], [1.548, 2.677, 7.885], [0.018, 5.326, 7.884], [-1.518, 2.672, 7.904], [-6.15, 10.649, 7.897], [-3.078, 5.328, 7.897], [-0.094, 10.598, 9.574], [-1.613, 7.999, 9.753], [-3.105, 10.583, 9.754], [0.05, 5.37, 9.774], [1.602, 2.682, 9.775], [-1.522, 2.671, 9.794], [1.485, 8.065, 9.796], [-1.498, 13.231, 9.796], [-3.198, 8.806, 10.264], [-1.49, 6.246, 10.424], [-4.563, 11.566, 10.425], [-0.082, 8.907, 10.434], [-1.553, 11.455, 10.435], [1.548, 6.236, 10.495], [3.101, 3.548, 10.496], [0.05, 3.578, 10.496], [-1.615, 4.588, 11.972], [0.09, 1.631, 11.973], [-4.288, 8.185, 12.088], [-2.882, 11.841, 12.394], [-0.409, 7.564, 12.39], [1.518, 4.43, 12.417], [-2.938, 6.434, 13.546], [-5.127, 10.221, 13.554], [-2.202, 9.378, 13.686], [-1.072, 2.932, 13.903], [1.564, 2.24, 14.246], [-0.349, 5.558, 14.246], [1.705, 6.964, 15.215], [-0.237, 10.513, 15.114], [3.804, 3.323, 15.216], [0.44, 3.802, 16.205], [-1.605, 7.436, 15.943], [-3.582, 10.864, 15.942], [2.8, 5.167, 17.053], [0.813, 8.812, 16.988], [-1.188, 12.276, 16.985], [0.32, 6.197, 17.635], [-1.648, 9.696, 17.569], [2.454, 2.495, 17.633], [-1.88, 4.895, 18.519], [-3.841, 8.435, 18.515], [0.224, 1.249, 18.517], [1.452, 4.382, 19.482], [-0.553, 8.029, 19.501], [-2.546, 11.481, 19.5], [-0.936, 3.007, 20.306], [-2.957, 6.638, 20.428], [-4.952, 10.095, 20.426], [-0.514, 5.69, 20.985], [-2.513, 9.197, 21.105], [1.6, 2.024, 20.986], [1.752, 6.934, 21.87], [-0.339, 10.455, 21.968], [3.808, 3.37, 21.868], [0.402, 3.775, 22.72], [-1.538, 7.314, 22.984], [-3.652, 10.978, 22.985]]}, "structure_relaxed_in_r2scan": {"lattice_angstrom": [[4.614, 2.664, 0.0], [-6.152, 10.655, 0.0], [1.617, 0.929, 38.766]], "species": ["Ge", "Ge", "Ge", "Ge", "Ge", "Ge", "Hf", "Hf", "Hf", "Hf", "Hf", "Hf", "Hf", "Hf", "Si", "Si", "Si", "Si", "Si", "Si", "Si", "Si", "C", "C", "C", "C", "C", "C", "C", "C", "Si", "Si", "Si", "Si", "Si", "Si", "Si", "Si", "C", "C", "C", "C", "C", "C", "C", "C", "Si", "Si", "Si", "Si", "Si", "Si", "Si", "Si", "C", "C", "C", "C", "C", "C", "C", "C", "Si", "Si", "Si", "Si", "Si", "Si", "Si", "Si", "C", "C", "C", "C", "C", "C", "C", "C", "Si", "Si", "Si", "Si", "Si", "Si", "Si", "Si", "C", "C", "C", "C", "C", "C", "C", "C", "Si", "Si", "Si", "Si", "Si", "Si", "Si", "Si", "C", "C", "C", "C", "C", "C", "C", "C", "Si", "Si", "Si", "Si", "Si", "Si", "Si", "Si", "C", "C", "C", "C", "C", "C", "C", "C", "Si", "Si", "Si", "Si", "Si", "Si", "Si", "Si", "C", "C", "C", "C", "C", "C", "C", "C", "Si", "Si", "Si", "Si", "Si", "Si", "Si", "Si", "C", "C", "C", "C", "C", "C", "C", "C", "Hf", "Hf", "Hf", "Hf", "Hf", "Hf", "Ge", "Ge", "Ge", "Ge", "Ge", "Ge", "Hf", "Hf", "Hf", "Hf", "Hf", "Hf", "Ge", "Ge", "Ge", "Ge", "Ge", "Ge", "Hf", "Hf", "Hf", "Hf", "Hf", "Hf", "Ge", "Ge", "Ge", "Ge", "Ge", "Ge", "Hf", "Hf", "Hf", "Hf", "Hf", "Hf"], "cartesian_positions_angstrom": [[1.268, 4.284, -14.999], [-0.82, 7.63, -14.702], [-3.03, 11.458, -14.702], [-0.595, 10.312, -14.467], [-1.157, 4.984, -14.46], [0.662, 1.834, -14.46], [-3.03, 8.906, -13.305], [1.451, 6.279, -13.054], [3.088, 3.446, -13.055], [-0.047, 3.525, -12.452], [0.024, 8.872, -12.312], [-1.532, 11.568, -12.312], [-4.551, 11.42, -12.302], [-1.614, 6.333, -12.302], [3.004, 5.286, -10.487], [1.591, 2.682, -10.423], [0.042, 5.365, -10.423], [-4.516, 8.048, -10.392], [4.539, 2.704, -10.369], [1.535, 7.907, -10.369], [-1.593, 8.054, -10.342], [-3.049, 10.577, -10.342], [-0.012, 3.545, -9.86], [-1.543, 6.219, -9.793], [-4.614, 11.537, -9.793], [-1.522, 11.55, -9.777], [0.014, 8.89, -9.777], [3.052, 3.578, -9.703], [1.548, 6.182, -9.703], [-3.062, 8.887, -9.619], [-0.009, 3.547, -7.929], [-4.614, 11.544, -7.894], [-1.538, 6.215, -7.894], [-1.53, 11.545, -7.883], [0.005, 8.885, -7.883], [3.064, 3.559, -7.85], [1.538, 6.202, -7.85], [-3.071, 8.882, -7.792], [0.001, 1.782, -7.264], [-1.533, 4.437, -7.264], [-0.003, 7.106, -7.256], [-3.076, 12.427, -7.256], [1.518, 4.428, -7.242], [-4.621, 9.778, -7.233], [-3.07, 7.092, -7.233], [-1.522, 9.777, -7.23], [-3.076, 12.429, -5.358], [0.001, 1.781, -5.362], [-1.529, 9.772, -5.344], [-4.619, 9.774, -5.346], [-0.002, 7.104, -5.358], [-3.073, 7.095, -5.346], [1.528, 4.434, -5.353], [-1.533, 4.438, -5.362], [-1.539, 11.546, -4.714], [1.536, 0.893, -4.719], [0.002, 8.876, -4.714], [-3.075, 8.88, -4.721], [1.538, 6.215, -4.726], [-1.534, 6.212, -4.719], [3.075, 3.552, -4.726], [-0.004, 3.55, -4.717], [-1.538, 11.543, -2.832], [1.538, 0.888, -2.832], [0.0, 8.879, -2.832], [-3.076, 8.879, -2.832], [1.538, 6.215, -2.832], [-1.538, 6.215, -2.832], [3.076, 3.552, -2.832], [0.0, 3.552, -2.832], [0.0, 10.655, -2.209], [-3.076, 10.655, -2.209], [-3.076, 5.327, -2.209], [-1.538, 7.991, -2.209], [-1.538, 2.664, -2.209], [0.0, 5.327, -2.209], [0.0, 0.0, -2.209], [1.538, 2.664, -2.209], [0.0, 10.655, -0.315], [-3.076, 10.655, -0.315], [-3.076, 5.327, -0.315], [-1.538, 7.991, -0.315], [-1.538, 2.664, -0.315], [0.0, 5.327, -0.315], [0.0, 0.0, -0.315], [1.538, 2.664, -0.315], [-1.538, 11.543, 0.315], [1.538, 0.888, 0.315], [0.0, 8.879, 0.315], [-3.076, 8.879, 0.315], [1.538, 6.215, 0.315], [-1.538, 6.215, 0.315], [3.076, 3.552, 0.315], [0.0, 3.552, 0.315], [-1.538, 11.543, 2.203], [1.538, 0.888, 2.203], [0.0, 8.879, 2.203], [-3.076, 8.879, 2.203], [1.538, 6.215, 2.203], [-1.538, 6.215, 2.203], [3.076, 3.552, 2.203], [0.0, 3.552, 2.203], [-3.076, 12.431, 2.826], [0.0, 1.776, 2.826], [-1.538, 9.767, 2.826], [-4.614, 9.767, 2.826], [0.0, 7.103, 2.826], [-3.076, 7.103, 2.826], [1.538, 4.44, 2.826], [-1.538, 4.44, 2.826], [-3.078, 12.438, 4.719], [0.003, 1.781, 4.725], [-1.535, 9.768, 4.712], [-4.612, 9.774, 4.716], [0.005, 7.097, 4.719], [-3.069, 7.101, 4.716], [1.543, 4.442, 4.727], [-1.532, 4.439, 4.725], [-1.541, 11.552, 5.332], [1.537, 0.895, 5.359], [0.006, 8.872, 5.332], [-3.072, 8.881, 5.335], [1.546, 6.217, 5.364], [-1.532, 6.211, 5.359], [3.082, 3.557, 5.364], [0.007, 3.556, 5.361], [-0.003, 8.86, 7.208], [-1.555, 11.549, 7.208], [-3.07, 8.882, 7.216], [0.023, 3.565, 7.255], [3.09, 3.561, 7.26], [1.554, 6.222, 7.26], [-1.527, 6.215, 7.255], [1.543, 0.897, 7.255], [-0.019, 10.644, 7.765], [-1.535, 7.991, 7.841], [-3.074, 10.656, 7.84], [1.553, 2.68, 7.886], [0.022, 5.332, 7.887], [-1.509, 2.68, 7.881], [-6.143, 10.652, 7.884], [-3.073, 5.336, 7.884], [-0.057, 10.621, 9.602], [-1.59, 8.014, 9.744], [-3.081, 10.598, 9.743], [0.046, 5.378, 9.791], [1.605, 2.677, 9.79], [-1.514, 2.677, 9.781], [1.484, 8.057, 9.794], [-1.507, 13.238, 9.794], [-3.157, 8.832, 10.285], [-1.504, 6.257, 10.412], [-4.56, 11.55, 10.412], [-0.065, 8.913, 10.429], [-1.541, 11.468, 10.429], [1.572, 6.228, 10.452], [3.105, 3.574, 10.452], [0.039, 3.573, 10.484], [-1.656, 4.614, 11.985], [0.093, 1.585, 11.984], [-4.372, 8.128, 12.099], [-2.902, 11.522, 12.48], [-0.694, 7.705, 12.48], [1.502, 4.418, 12.427], [-3.062, 6.388, 13.601], [-5.226, 10.132, 13.6], [-2.419, 9.254, 14.016], [-1.0, 2.973, 13.888], [1.634, 2.204, 14.252], [-0.348, 5.636, 14.254], [1.762, 6.95, 15.262], [-0.274, 10.493, 15.185], [3.826, 3.375, 15.262], [0.487, 3.829, 16.196], [-1.638, 7.389, 16.022], [-3.645, 10.864, 16.021], [2.855, 5.197, 17.11], [0.772, 8.767, 17.05], [-1.247, 12.262, 17.049], [0.307, 6.173, 17.679], [-1.71, 9.665, 17.632], [2.427, 2.501, 17.679], [-1.905, 4.886, 18.579], [-3.908, 8.395, 18.593], [0.206, 1.23, 18.578], [1.44, 4.379, 19.498], [-0.583, 8.008, 19.56], [-2.581, 11.468, 19.56], [-0.947, 3.001, 20.349], [-2.975, 6.614, 20.485], [-4.983, 10.094, 20.484], [-0.517, 5.673, 21.029], [-2.542, 9.183, 21.158], [1.582, 2.038, 21.029], [1.737, 6.922, 21.917], [-0.343, 10.453, 22.032], [3.79, 3.366, 21.917], [0.432, 3.797, 22.755], [-1.54, 7.3, 23.051], [-3.672, 10.993, 23.051]]}}, {"contact_face": "(001)", "contact_strains_percent": [4.0, 1.2], "area_angstrom2": 57.4, "formula": "C63Ge18Hf21Si63", "electron_barrier_eV": 1.26, "hole_barrier_eV": 1.88, "interface_energy_J_per_m2": 1.98, "rough_electron_barrier_at_the_opposite_face_eV": 1.42, "k_mesh": [4, 4, 1], "largest_force_eV_per_angstrom": 0.175, "relaxation_settled": true, "thickest_mixed_layer_angstrom": 0.0, "contact_atoms": 39, "contact_atoms_over_3.6_angstrom_from_the_semiconductors": 24, "structure_from_the_learned_potential": {"lattice_angstrom": [[6.152, 5.327, 0.0], [-7.689, 2.664, 0.0], [2.116, 1.561, 35.9]], "species": ["Ge", "Ge", "Hf", "Hf", "Hf", "Hf", "Ge", "Ge", "Ge", "Hf", "Ge", "Hf", "Si", "Si", "Si", "Si", "Si", "Si", "Si", "C", "C", "C", "C", "C", "C", "C", "Si", "Si", "Si", "Si", "Si", "Si", "Si", "C", "C", "C", "C", "C", "C", "C", "Si", "Si", "Si", "Si", "Si", "Si", "Si", "C", "C", "C", "C", "C", "C", "C", "Si", "Si", "Si", "Si", "Si", "Si", "Si", "C", "C", "C", "C", "C", "C", "C", "Si", "Si", "Si", "Si", "Si", "Si", "Si", "C", "C", "C", "C", "C", "C", "C", "Si", "Si", "Si", "Si", "Si", "Si", "Si", "C", "C", "C", "C", "C", "C", "C", "Si", "Si", "Si", "Si", "Si", "Si", "Si", "C", "C", "C", "C", "C", "C", "C", "Si", "Si", "Si", "Si", "Si", "Si", "Si", "C", "C", "C", "C", "C", "C", "C", "Si", "Si", "Si", "Si", "Si", "Si", "Si", "C", "C", "C", "C", "C", "C", "C", "Hf", "Hf", "Hf", "Hf", "Hf", "Ge", "Ge", "Hf", "Ge", "Ge", "Hf", "Ge", "Ge", "Hf", "Hf", "Hf", "Hf", "Ge", "Ge", "Ge", "Ge", "Hf", "Hf", "Hf", "Hf", "Ge", "Ge"], "cartesian_positions_angstrom": [[-1.276, 1.321, -15.246], [1.725, 3.952, -15.228], [4.517, 3.881, -15.133], [-6.172, 3.844, -15.071], [-2.855, 3.235, -13.727], [0.068, 5.84, -13.609], [2.686, 5.95, -13.144], [-0.116, 3.21, -13.165], [-2.416, 5.771, -12.644], [2.598, 3.314, -12.602], [-5.465, 3.06, -12.59], [-0.883, 0.668, -12.575], [-0.0, 5.355, -10.542], [-1.533, 2.676, -10.487], [3.061, 5.34, -10.447], [-4.661, 2.708, -10.354], [-3.032, 5.35, -10.347], [1.467, 2.614, -10.342], [-1.449, 7.954, -10.283], [-1.531, 0.888, -9.85], [3.067, 3.55, -9.831], [1.537, 6.236, -9.818], [-3.078, 3.554, -9.81], [-0.036, 3.583, -9.794], [-1.492, 6.192, -9.699], [-6.144, 3.563, -9.615], [1.535, 6.215, -7.901], [-1.533, 0.893, -7.906], [-0.018, 3.564, -7.894], [3.071, 3.556, -7.892], [-3.071, 3.553, -7.882], [-1.522, 6.206, -7.839], [-6.146, 3.555, -7.785], [-3.076, 1.774, -7.283], [4.61, 4.448, -7.278], [1.534, 4.44, -7.28], [-0.016, 1.79, -7.251], [-4.595, 4.454, -7.243], [-1.544, 4.433, -7.241], [0.012, 7.094, -7.224], [-0.009, 1.783, -5.351], [1.538, 4.441, -5.364], [-4.605, 4.448, -5.345], [4.611, 4.446, -5.363], [-3.075, 1.774, -5.365], [-1.54, 4.436, -5.347], [0.006, 7.098, -5.338], [-6.151, 3.556, -4.727], [3.076, 3.558, -4.726], [-3.076, 3.547, -4.723], [-1.543, 6.217, -4.725], [-1.541, 0.89, -4.726], [0.002, 3.556, -4.723], [1.544, 6.213, -4.724], [-6.152, 3.552, -2.832], [3.076, 3.552, -2.832], [-3.076, 3.552, -2.832], [-1.538, 6.215, -2.832], [-1.538, 0.888, -2.832], [0.0, 3.552, -2.832], [1.538, 6.215, -2.832], [-4.614, 2.664, -2.209], [-3.076, 5.327, -2.209], [-1.538, 2.664, -2.209], [0.0, 5.327, -2.209], [0.0, 0.0, -2.209], [1.538, 2.664, -2.209], [3.076, 5.327, -2.209], [-4.614, 2.664, -0.315], [-3.076, 5.327, -0.315], [-1.538, 2.664, -0.315], [0.0, 5.327, -0.315], [0.0, 0.0, -0.315], [1.538, 2.664, -0.315], [3.076, 5.327, -0.315], [-6.152, 3.552, 0.315], [3.076, 3.552, 0.315], [-3.076, 3.552, 0.315], [-1.538, 6.215, 0.315], [-1.538, 0.888, 0.315], [0.0, 3.552, 0.315], [1.538, 6.215, 0.315], [-6.152, 3.552, 2.203], [3.076, 3.552, 2.203], [-3.076, 3.552, 2.203], [-1.538, 6.215, 2.203], [-1.538, 0.888, 2.203], [0.0, 3.552, 2.203], [1.538, 6.215, 2.203], [0.0, 1.776, 2.826], [1.538, 4.44, 2.826], [-4.614, 4.44, 2.826], [4.614, 4.44, 2.826], [-3.076, 1.776, 2.826], [-1.538, 4.44, 2.826], [0.0, 7.103, 2.826], [-0.004, 1.776, 4.719], [1.541, 4.441, 4.718], [-4.613, 4.436, 4.72], [4.616, 4.437, 4.718], [-3.076, 1.776, 4.721], [-1.537, 4.442, 4.719], [-0.003, 7.102, 4.718], [-6.158, 3.548, 5.35], [3.08, 3.548, 5.352], [-3.072, 3.554, 5.358], [-1.538, 6.214, 5.366], [-1.54, 0.881, 5.355], [0.002, 3.557, 5.35], [1.534, 6.217, 5.353], [0.005, 3.554, 7.227], [-6.159, 3.544, 7.229], [3.079, 3.549, 7.231], [1.53, 6.226, 7.233], [-1.545, 0.869, 7.238], [-3.063, 3.552, 7.241], [-1.54, 6.215, 7.254], [-1.515, 2.643, 7.837], [1.542, 2.659, 7.833], [-4.61, 2.683, 7.846], [3.045, 5.32, 7.855], [-0.004, 5.332, 7.886], [-1.543, 7.981, 7.891], [-3.07, 5.329, 7.896], [1.543, 2.654, 9.694], [-1.473, 2.584, 9.719], [-4.609, 2.752, 9.734], [2.988, 5.288, 9.754], [0.076, 5.374, 9.782], [-0.054, 0.016, 9.801], [-3.094, 5.291, 9.803], [-2.964, 3.491, 10.357], [-1.642, 0.81, 10.386], [0.066, 3.542, 10.411], [-6.18, 3.591, 10.417], [1.522, 6.344, 10.42], [3.033, 3.521, 10.446], [-1.535, 6.226, 10.522], [-1.302, 4.389, 11.955], [-3.118, 1.748, 12.005], [-0.088, 7.414, 12.212], [4.368, 4.219, 12.274], [1.487, 2.724, 12.403], [-3.813, 4.26, 12.921], [-0.566, 1.131, 13.099], [1.29, 5.296, 14.306], [-1.451, 5.737, 14.308], [-4.65, 2.651, 14.524], [-1.797, 2.979, 14.617], [0.912, 2.848, 15.337], [3.898, 5.465, 15.215], [-4.034, 5.4, 15.533], [-7.187, 2.799, 15.553], [-3.927, 2.088, 17.029], [-0.853, 4.818, 16.933], [-1.154, 2.024, 17.157], [1.947, 4.651, 17.046], [-3.439, 4.663, 18.078], [-0.381, 7.346, 18.051], [1.462, 2.12, 18.147], [4.52, 4.784, 18.131], [-1.76, 2.744, 19.662], [1.3, 5.399, 19.596], [-4.563, 2.858, 19.764], [-1.492, 5.526, 19.691]]}, "structure_relaxed_in_r2scan": {"lattice_angstrom": [[6.152, 5.327, 0.0], [-7.689, 2.664, 0.0], [1.995, 1.606, 35.969]], "species": ["Ge", "Ge", "Hf", "Hf", "Hf", "Hf", "Ge", "Ge", "Ge", "Hf", "Ge", "Hf", "Si", "Si", "Si", "Si", "Si", "Si", "Si", "C", "C", "C", "C", "C", "C", "C", "Si", "Si", "Si", "Si", "Si", "Si", "Si", "C", "C", "C", "C", "C", "C", "C", "Si", "Si", "Si", "Si", "Si", "Si", "Si", "C", "C", "C", "C", "C", "C", "C", "Si", "Si", "Si", "Si", "Si", "Si", "Si", "C", "C", "C", "C", "C", "C", "C", "Si", "Si", "Si", "Si", "Si", "Si", "Si", "C", "C", "C", "C", "C", "C", "C", "Si", "Si", "Si", "Si", "Si", "Si", "Si", "C", "C", "C", "C", "C", "C", "C", "Si", "Si", "Si", "Si", "Si", "Si", "Si", "C", "C", "C", "C", "C", "C", "C", "Si", "Si", "Si", "Si", "Si", "Si", "Si", "C", "C", "C", "C", "C", "C", "C", "Si", "Si", "Si", "Si", "Si", "Si", "Si", "C", "C", "C", "C", "C", "C", "C", "Hf", "Hf", "Hf", "Hf", "Hf", "Ge", "Ge", "Hf", "Ge", "Ge", "Hf", "Ge", "Ge", "Hf", "Hf", "Hf", "Hf", "Ge", "Ge", "Ge", "Ge", "Hf", "Hf", "Hf", "Hf", "Ge", "Ge"], "cartesian_positions_angstrom": [[-1.241, 1.327, -15.284], [1.792, 4.0, -15.294], [4.536, 3.912, -15.154], [-6.122, 3.883, -15.131], [-2.842, 3.288, -13.748], [0.03, 5.84, -13.58], [2.642, 6.016, -13.146], [-0.074, 3.161, -13.428], [-2.452, 5.837, -12.652], [2.562, 3.343, -12.64], [-5.477, 3.108, -12.598], [-0.91, 0.689, -12.563], [0.004, 5.34, -10.573], [-1.541, 2.657, -10.472], [3.068, 5.335, -10.394], [-4.671, 2.713, -10.354], [-3.037, 5.349, -10.35], [1.466, 2.596, -10.37], [-1.45, 7.947, -10.3], [-1.53, 0.871, -9.81], [3.064, 3.545, -9.801], [1.537, 6.238, -9.814], [-3.079, 3.552, -9.807], [-0.033, 3.566, -9.801], [-1.499, 6.187, -9.706], [-6.154, 3.554, -9.609], [1.531, 6.219, -7.905], [-1.536, 0.884, -7.887], [-0.013, 3.561, -7.906], [3.067, 3.549, -7.881], [-3.072, 3.548, -7.885], [-1.52, 6.202, -7.848], [-6.149, 3.557, -7.787], [-3.079, 1.77, -7.266], [4.611, 4.438, -7.261], [1.534, 4.445, -7.267], [-0.016, 1.785, -7.246], [-4.595, 4.447, -7.23], [-1.541, 4.429, -7.24], [0.008, 7.096, -7.217], [-0.007, 1.785, -5.356], [1.538, 4.437, -5.36], [-4.607, 4.443, -5.344], [4.615, 4.447, -5.358], [-3.077, 1.774, -5.36], [-1.539, 4.432, -5.352], [0.001, 7.097, -5.34], [-6.155, 3.554, -4.721], [3.082, 3.554, -4.722], [-3.076, 3.548, -4.717], [-1.543, 6.211, -4.719], [-1.537, 0.893, -4.721], [0.001, 3.555, -4.718], [1.54, 6.212, -4.721], [-6.152, 3.552, -2.832], [3.076, 3.552, -2.832], [-3.076, 3.552, -2.832], [-1.538, 6.215, -2.832], [-1.538, 0.888, -2.832], [0.0, 3.552, -2.832], [1.538, 6.215, -2.832], [-4.614, 2.664, -2.209], [-3.076, 5.327, -2.209], [-1.538, 2.664, -2.209], [0.0, 5.327, -2.209], [0.0, 0.0, -2.209], [1.538, 2.664, -2.209], [3.076, 5.327, -2.209], [-4.614, 2.664, -0.315], [-3.076, 5.327, -0.315], [-1.538, 2.664, -0.315], [0.0, 5.327, -0.315], [0.0, 0.0, -0.315], [1.538, 2.664, -0.315], [3.076, 5.327, -0.315], [-6.152, 3.552, 0.315], [3.076, 3.552, 0.315], [-3.076, 3.552, 0.315], [-1.538, 6.215, 0.315], [-1.538, 0.888, 0.315], [0.0, 3.552, 0.315], [1.538, 6.215, 0.315], [-6.152, 3.552, 2.203], [3.076, 3.552, 2.203], [-3.076, 3.552, 2.203], [-1.538, 6.215, 2.203], [-1.538, 0.888, 2.203], [0.0, 3.552, 2.203], [1.538, 6.215, 2.203], [0.0, 1.776, 2.826], [1.538, 4.44, 2.826], [-4.614, 4.44, 2.826], [4.614, 4.44, 2.826], [-3.076, 1.776, 2.826], [-1.538, 4.44, 2.826], [0.0, 7.103, 2.826], [-0.004, 1.776, 4.72], [1.542, 4.444, 4.719], [-4.61, 4.434, 4.721], [4.616, 4.434, 4.719], [-3.074, 1.774, 4.722], [-1.534, 4.44, 4.72], [-0.004, 7.104, 4.72], [-6.158, 3.552, 5.349], [3.079, 3.546, 5.347], [-3.068, 3.552, 5.356], [-1.538, 6.212, 5.362], [-1.539, 0.879, 5.352], [0.006, 3.557, 5.349], [1.532, 6.221, 5.351], [0.007, 3.554, 7.234], [-6.156, 3.544, 7.236], [3.082, 3.548, 7.233], [1.532, 6.226, 7.238], [-1.541, 0.871, 7.239], [-3.059, 3.551, 7.248], [-1.541, 6.213, 7.259], [-1.512, 2.644, 7.842], [1.545, 2.661, 7.834], [-4.605, 2.684, 7.843], [3.052, 5.32, 7.842], [-0.003, 5.332, 7.879], [-1.545, 7.98, 7.883], [-3.072, 5.326, 7.9], [1.543, 2.645, 9.701], [-1.494, 2.586, 9.732], [-4.601, 2.724, 9.74], [3.015, 5.306, 9.738], [0.056, 5.36, 9.779], [-0.047, 0.017, 9.795], [-3.099, 5.295, 9.815], [-2.979, 3.49, 10.368], [-1.624, 0.826, 10.386], [0.052, 3.546, 10.409], [-6.175, 3.576, 10.385], [1.527, 6.308, 10.387], [3.041, 3.541, 10.435], [-1.52, 6.218, 10.507], [-1.37, 4.39, 11.982], [-3.258, 1.64, 12.126], [-0.117, 7.493, 12.24], [4.403, 4.238, 12.296], [1.497, 2.952, 12.367], [-3.926, 4.257, 12.91], [-0.527, 1.295, 13.049], [1.177, 5.407, 14.388], [-1.56, 5.742, 14.331], [-4.786, 2.78, 14.637], [-1.953, 3.006, 14.661], [0.77, 2.887, 15.297], [3.816, 5.568, 15.01], [-4.155, 5.557, 15.509], [-7.35, 2.811, 15.603], [-3.996, 2.169, 17.15], [-0.921, 4.887, 16.975], [-1.244, 2.1, 17.232], [1.857, 4.732, 17.086], [-3.538, 4.748, 18.057], [-0.468, 7.433, 18.094], [1.402, 2.198, 18.146], [4.44, 4.828, 18.128], [-1.874, 2.861, 19.725], [1.207, 5.497, 19.639], [-4.657, 2.934, 19.854], [-1.562, 5.61, 19.725]]}}], "notes_on_the_results": {"notes": ["the chemical potentials given are in the middle of the range that the two crystals allow; the search could add or remove atoms at those, as if from a reservoir, and the interface energy includes what that gained; had the two crystals been their only source, with pure elements left over, the same cells would give about 2.3 J/m², or less if those elements reacted in turn"]}, "run_times": ["structure search with the learned potential PET-MAD, 2 runs (165 to 200 atoms): 915 to 950 s each on 16 vCPUs (AMD EPYC).", "r²SCAN relaxation in our DFT code, 2 runs (165 to 200 atoms): 233 to 462 s each on 16 vCPUs (AMD EPYC).", "r²SCAN single point in our DFT code (200 atoms): 2,176 s on 16 vCPUs (Intel Xeon).", "r²SCAN single point in our DFT code (165 atoms): 138 s on 16 vCPUs (Intel Xeon)."]}